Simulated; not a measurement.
{"formula": "RaMn(SO4)2", "space_group": "C2/m", "property": "relaxed structure and formation energy", "method": {"name": "r²SCAN+U (U = 1.7 eV on Mn)", "program": "dft", "known_error": "On oxides and halides with a U in our tests, it missed measured formation enthalpies by 0.03 eV per atom and volumes by 1% on average."}, "notes": ["DFT took every step of the relaxation. No distortion of lower symmetry was looked for, except any that an order of spins or orbitals brings, so the crystal may be unstable against one.", "The values with spin–orbit coupling rest on a further run, with no atom moved and the spins started along c. All the others leave it out.", "The hull is built from a list of measured and predicted phases of these elements, in the same method. Most of those were relaxed by a learned potential and then loosely by DFT, which in a few left the potential's cell as it was.", "The energies of the metals with a U, and of O₂, F₂ and Cl₂, each have a shift that is fitted to measured formation enthalpies.", "A label such as O1 counts that element's sites, in the structure's order.", "The formation energy is relative to bcc Ra, Mn's fitted energy, orthorhombic S₈ and O₂'s fitted energy.", "Our list of phases has no other structure of this formula, so none was compared.", "Nearly all the compounds of Ra from which the hull is built are copies of like elements' compounds, so a missing competing phase is likelier than usual.", "Radium has no stable isotope, so this crystal is radioactive.", "Its gap is called direct or indirect in the zone of the magnetic cell, which is twice as large as the crystal's primitive cell and folds its bands.", "In our tests on oxides of divalent Mn or Ni, the gap in r²SCAN with a U was mostly too narrow, by up to 1.8 eV.", "r²SCAN+U can choose the wrong magnetic order, or give one to a crystal that really has none."], "caution": "Some of these results are doubtful; see the notes after them.", "structure": {"cell": {"a": 8.483, "b": 5.331, "c": 8.077, "beta": 94.61}, "sites": [["Ra", "2a", 0, 0, 0], ["Mn", "2c", 0, 0, 0.5], ["S", "4i", 0.3719, 0, 0.7137], ["O", "4i", 0.2423, 0, 0.5843], ["O", "4i", 0.3166, 0, 0.8843], ["O", "8j", 0.0284, 0.2729, 0.3015]], "relaxed_in": "r²SCAN+U (U = 1.7 eV on Mn)", "before_relaxation": {"source": "a guess, made by putting other elements into a structure that a learned potential had relaxed, and scaling its cell", "space_group": "C2/m", "cell": {"a": 8.622, "b": 5.522, "c": 7.543, "beta": 91.23}, "sites": [["Ra", "2a", 0, 0, 0], ["Mn", "2c", 0, 0, 0.5], ["S", "4i", 0.3554, 0, 0.7384], ["O", "4i", 0.2476, 0, 0.5765], ["O", "4i", 0.2703, 0, 0.914], ["O", "8j", 0.0392, 0.2705, 0.2665]]}}, "values": {"formation_energy_eV_per_atom": -2.163, "energy_above_hull_meV_per_atom": 18, "band_gap_eV": 4.68, "gap_is_direct": false, "least_direct_gap_eV": 4.84, "density_g_per_cm3": 4.32, "volume_Å3_per_atom": 15.17, "magnetic_order": "antiferromagnetic", "kind_of_order_is_decided_in_this_method": true, "net_moment_μB_per_formula_unit": 0.0, "formation_energy_with_spin_orbit_eV_per_atom": -2.162, "band_gap_with_spin_orbit_eV": 4.68, "dimensions_of_bonding": 3, "is_polar": false, "nearest_neighbours_Å": {"S–O": 1.45, "Mn–O": 2.11, "Ra–O": 2.83}, "neighbours": {"Ra": "10 O (4 at 2.83, 2 at 2.91 and 4 at 3.19 Å)", "Mn": "6 O (2 at 2.11 and 4 at 2.19 Å) [MnO₆ octahedron, angles 83 to 97°]", "S": "4 O (1 at 1.45 and 3 at 1.49 Å)", "O1": "1 S at 1.45 Å and 1 Mn at 2.11 Å (S–O–Mn 153°)", "O2": "1 S at 1.49 Å and 3 Ra (1 at 2.91 and 2 at 3.19 Å)", "O3": "1 S at 1.49 Å, 1 Mn at 2.19 Å (S–O–Mn 134°) and 1 Ra at 2.83 Å"}, "lowest_mixture_of_other_formulas": [{"formula": "MnSO4", "space_group": "Cmcm", "share_of_atoms": 0.5, "formation_energy_eV_per_atom": -1.848, "structure_is_from": "the Materials Project"}, {"formula": "RaSO4", "space_group": "Pnma", "share_of_atoms": 0.5, "formation_energy_eV_per_atom": -2.513, "structure_is_by_analogy": true}], "energy_above_that_mixture_meV_per_atom": 18}, "notes_on_the_results": {"notes": ["The crystal's relaxation moved far from the starting structure.", "Through its 10 O, Ra shares edges with 6 Ra, 2 Mn and 4 S, and corners with 2 S. Through its 6 O, Mn shares edges with 2 Ra, and corners with 6 S. Through its 4 O, S shares edges with 2 Ra, and corners with 1 Ra and 3 Mn.", "Occupations of the d shells' natural orbitals, out of 1 for each spin, with U = 1.7 eV on Mn: Mn, majority 1.00 × 3, 0.99 × 2 and minority 0.08, 0.07, 0.02 × 3."]}, "run_times": {"relaxation_and_ground_state": ["r²SCAN+U single point, 7 runs (spin-polarised): from 38 s (12 atoms, 48 k-points) to 86 s (24 atoms, 24 k-points, light settings) on 4 vCPUs (Intel Xeon), summing to 7.9 min.", "r²SCAN+U single point, 12 runs (spin-polarised): from 14 s (12 atoms, 160 k-points, light settings) to 99 s (24 atoms, 120 k-points) on 16 vCPUs (Intel Xeon), summing to 6.8 min.", "r²SCAN+U relaxation, 4 runs (spin-polarised): from 16 s (12 atoms, 48 k-points, 2 steps) to 2.1 min (24 atoms, 24 k-points, 14 steps) on 16 vCPUs (Intel Xeon), summing to 4.3 min.", "r²SCAN+U single point with band energies, 3 runs (24 atoms, spin-polarised): from 41 s (16 k-points, bands at 14 k-points) to 2.3 min (120 k-points, bands at 29 k-points) on 16 vCPUs (Intel Xeon), summing to 5.2 min.", "r²SCAN+U+SOC single point with band energies (24 atoms, 16 k-points, bands at 14 k-points): 4.7 min on 16 vCPUs (Intel Xeon).", "Together these used 6.1 vCPU-hours."]}}